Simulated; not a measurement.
{"formula": "ZrNi5", "space_group": "F-43m", "property": "sound speeds, the Debye temperature, and rough estimates of the thermal conductivity", "method": {"name": "Christoffel's equation for sound, starting from the crystal as relaxed in PBE+D3", "program": "dft", "run_in": "PBE+D3", "by_quantity": ["Debye temperature, longitudinal speed of sound, transverse speed of sound: PBE+D3, from the elastic constants"], "in_general": "The elastic constants, from strained cells in the ground state's own method, give the speeds and the Debye temperature. Cahill's model gives the conductivity of a glass, and Slack's formula a rough one for the crystal, with no scattering calculated and the anharmonicity guessed from Poisson's ratio. In our test on 51 measured crystals, with r²SCAN's elastic constants, Slack's was typically off by a factor of 2.6, either way. The ground state's own program gives the stresses. Our own scripts fit the elastic constants to them, and apply the published formulas."}, "structure": {"cell": {"a": 6.631}, "sites": [["Zr", "4a", 0, 0, 0], ["Ni", "4c", 0.25, 0.25, 0.25], ["Ni", "16e", 0.624, 0.624, 0.624]], "relaxed_in": "PBE+D3", "starting_structure": "a calculated one from the Materials Project"}, "values": {"longitudinal_sound_speed_of_a_polycrystal_in_km/s": 6.08, "shear_sound_speed_of_a_polycrystal_in_km/s": 3.33, "Debye_mean_of_the_sound_speeds_in_km/s": 3.71, "highest_sound_speed_in_any_direction_in_km/s": 6.17, "lowest_sound_speed_in_any_direction_in_km/s": 3.14, "acoustic_impedance_of_a_polycrystal_in_MRayl": 53.2, "Debye_temperature_from_the_elastic_constants_in_K": 480, "least_lattice_thermal_conductivity_at_300_K_by_Cahill's_model_in_W/(m_K)": 1.14, "lattice_thermal_conductivity_at_300_K_by_Slack's_formula_in_W/(m_K)": null}, "notes_on_the_results": {"notes": ["Sound, from the elastic constants by the DFT code's PBE+D3: in a polycrystal 6.08 km/s lengthwise and 3.33 in shear, from a bulk modulus of 194 GPa, a shear modulus of 97.2 GPa and a density of 8.76 g/cm³. Its acoustic impedance is 53.2 MRayl.", "The three waves' speeds in km/s are 5.94, 3.46 and 3.46 along a. Over all directions they range from 3.14 to 6.17.", "Debye temperature: 480 K, from a mean speed of 3.71 km/s, which is over the single crystal's directions and weights the slowest waves most.", "Cahill's model gives 1.14 W/(m K) at 300 K for the conductivity that its lattice would have as a glass, which is roughly the least that it could have.", "In PBE+D3 it is a metal, whose electrons carry and scatter heat, so Slack's estimate is left out."]}, "run_times": {"this_calculation": ["PBE+D3 relaxation in a fixed cell for the elastic constants, 3 runs (6 atoms, 15×15×15 k-mesh, spin-polarised): from 23 s (3 steps) to 5.9 min (4 steps) on 16 vCPUs, summing to 9.7 min."]}}